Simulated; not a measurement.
{"formula": "C10H9Cl2N3Zn", "space_group": "P-1", "property": "spin–orbit splittings at the band edges", "method": {"name": "r²SCAN with spin–orbit coupling", "program": "dft", "known_error": "In our tests on 11 semiconductors with no atom heavier than tellurium, r²SCAN's split-off energies were typically 5% under the measured ones (in Carrier and Wei, arXiv:cond-mat/0403409), while its gaps are usually too narrow, and its spin splittings have had only one test against measurement (Sakano et al., arXiv:1205.3005)."}, "notes": ["The bands, and so the gap, were made self-consistent with spin–orbit coupling, with no atom moved.", "The crystal has an inversion, which with time reversal keeps every level twofold, so no band's spins are split.", "Coordinates of k are in the reciprocal axes of the conventional cell.", "The remaining notes are on the crystal's structure and ground state.", "In a crystal of molecules, the gap in r²SCAN+rVV10 was typically 35 to 45% narrower than by G₀W₀ in our tests."], "structure": {"cell": {"a": 7.22, "b": 8.484, "c": 9.268, "alpha": 75.61, "beta": 89.97, "gamma": 83.91}, "sites": [["Zn", "2i", 0.2407, 0.3099, 0.3442], ["C", "2i", 0.1468, 0.1626, 0.8037], ["C", "2i", 0.1534, 0.1803, 0.6523], ["C", "2i", 0.1966, 0.2902, 0.8608], ["C", "2i", 0.2459, 0.4302, 0.7648], ["C", "2i", 0.2443, 0.4418, 0.6111], ["C", "2i", 0.2683, 0.6165, 0.1258], ["C", "2i", 0.2927, 0.6454, 0.3668], ["C", "2i", 0.3089, 0.7734, 0.0644], ["C", "2i", 0.333, 0.8077, 0.3125], ["C", "2i", 0.3424, 0.8705, 0.1612], ["N", "2i", 0.2022, 0.3167, 0.5567], ["N", "2i", 0.2618, 0.5514, 0.274], ["N", "2i", 0.288, 0.5865, 0.5191], ["H", "2i", 0.1026, 0.0519, 0.8742], ["H", "2i", 0.119, 0.0837, 0.6027], ["H", "2i", 0.1935, 0.2794, 0.98], ["H", "2i", 0.2829, 0.5335, 0.8033], ["H", "2i", 0.2386, 0.5358, 0.0566], ["H", "2i", 0.3203, 0.6694, 0.5761], ["H", "2i", 0.3153, 0.8168, 0.9447], ["H", "2i", 0.3578, 0.8807, 0.3899], ["H", "2i", 0.3749, 0.9954, 0.1198], ["Cl", "2i", 0.0167, 0.2113, 0.2447], ["Cl", "2i", 0.4802, 0.8196, 0.6875]], "relaxed_in": "r²SCAN+rVV10", "starting_structure": "a measured one from the Crystallography Open Database"}, "values": {"r²SCAN_gap_without_the_coupling_eV": 3.18, "r²SCAN_gap_with_the_coupling_eV": 3.18, "valence_top_at": "zone-boundary point k = (0.5, 0.5, 0)", "conduction_bottom_at": "Γ", "valence_spin_splitting_meV": 0, "valence_spin_splitting_coefficient_α_eV_Å": 0, "conduction_spin_splitting_meV": 0, "conduction_spin_splitting_coefficient_α_eV_Å": 0}, "ground_state": {"method": "r²SCAN+rVV10", "program": "dft", "energy_above_hull_meV_per_atom": 186, "magnetic_order": "none"}, "notes_on_the_results": {"notes": ["Without the coupling, neither edge is a threefold level that lies clear of the other bands, so no split-off energy is given."]}, "run_times": {"this_property": ["r²SCAN single point, 2 runs (50 atoms): 19 s (24 k-points) and 28 s (75 k-points) on 16 vCPUs (Intel Xeon).", "r²SCAN single point with band energies, 3 runs (50 atoms, 24 k-points): from 13 s (bands at 38 k-points) to 16 s (bands at 30 k-points) on 16 vCPUs (AMD EPYC), summing to 45 s.", "r²SCAN+SOC single point with band energies (50 atoms, 24 k-points, with a search for the band edges over many further k-points): 21 s on 16 vCPUs (AMD EPYC).", "Together these used 30 vCPU-minutes."]}}